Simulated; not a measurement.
{"formula": "Ce2SbS5Br", "space_group": "P2_1/c", "property": "electric field gradients and quadrupole couplings", "method": {"name": "r²SCAN", "program": "dft", "known_error": "In our tests on 74 crystals, none a known magnet or with a U, 83 quadrupole couplings lay typically 10% from the measured ones, but small ones can be far off, and in four salts with nearly degenerate d orbitals Fe's Mössbauer splittings were mostly 1.6 to 3 times too large."}, "notes": ["The gradients are for atoms at rest. Vzz is the tensor's principal value of largest size. A coupling is the size of eQVzz/h, for the isotope's tabulated quadrupole moment Q (Stone, IAEA, INDC(NDS)-0833, 2021). A site's number counts its element's sites in the structure's order.", "Spin–orbit coupling is left out, which can move the gradients at and beside Ce and Sb. In our tests it moved some heavy elements' by next to nothing, and Bi's in Bi₂Se₃ by over half.", "The gradients are those of the magnetic state, whose order, uneven filling of the orbitals or slight distortion can give a site a gradient or an asymmetry that the structure's symmetry forbids. Where it makes a site's atoms differ, the largest is given. An NQR line leaves out the hyperfine field of that order, which would split it.", "The remaining notes are on the crystal's structure and ground state.", "r²SCAN leaves the 4f electron of trivalent Ce at the Fermi level, which can make an insulator a metal. A partly filled 4f shell has several states in r²SCAN, and a calculation can end in one that is up to 0.1 eV per atom above the lowest.", "Beside the open 4f shell of trivalent Ce, Eu or Yb, the gap in r²SCAN usually opens at the 4f levels, and was 4 to 8 times too narrow in our tests on five oxides.", "r²SCAN can choose the wrong magnetic order, or give one to a crystal that really has none."], "caution": "The crystal's structure or ground state is in some doubt; see the notes after the results.", "values": {"sites": {"Ce1": {"Vzz_1e21_V_per_m2": null}, "Ce2": {"Vzz_1e21_V_per_m2": null}, "Sb": {"Vzz_1e21_V_per_m2": -25.9, "asymmetry": 0.31, "isotope": "121Sb", "quadrupole_coupling_size_MHz": 340, "highest_NQR_line_MHz": 100}, "S1": {"Vzz_1e21_V_per_m2": 25.0, "asymmetry": 0.04, "isotope": "33S", "quadrupole_coupling_size_MHz": 41.9, "highest_NQR_line_MHz": 21.0}, "S2": {"Vzz_1e21_V_per_m2": 11.8, "asymmetry": 0.11, "isotope": "33S", "quadrupole_coupling_size_MHz": 19.8, "highest_NQR_line_MHz": 9.91}, "S3": {"Vzz_1e21_V_per_m2": 11.6, "asymmetry": 0.11, "isotope": "33S", "quadrupole_coupling_size_MHz": 19.5, "highest_NQR_line_MHz": 9.75}, "S4": {"Vzz_1e21_V_per_m2": 11.8, "asymmetry": 0.13, "isotope": "33S", "quadrupole_coupling_size_MHz": 19.8, "highest_NQR_line_MHz": 9.93}, "S5": {"Vzz_1e21_V_per_m2": 24.4, "asymmetry": 0.05, "isotope": "33S", "quadrupole_coupling_size_MHz": 40.9, "highest_NQR_line_MHz": 20.5}, "Br": {"Vzz_1e21_V_per_m2": -2.49, "asymmetry": 0.47, "Vzz_axis": "at 80° to its shortest bond (to Ce)", "isotope": "79Br", "quadrupole_coupling_size_MHz": 18.6, "highest_NQR_line_MHz": 9.64}}}, "structure": {"cell": {"a": 5.542, "b": 17.829, "c": 8.906, "beta": 90.05}, "sites": [["Ce", "4e", 0.241, 0.1977, 0.3449], ["Ce", "4e", 0.2512, 0.0301, 0.7777], ["Sb", "4e", 0.2963, 0.6691, 0.4829], ["S", "4e", 0.0636, 0.1734, 0.6565], ["S", "4e", 0.2468, 0.5425, 0.5736], ["S", "4e", 0.2551, 0.6414, 0.2147], ["S", "4e", 0.259, 0.1547, 0.0203], ["S", "4e", 0.438, 0.1736, 0.6554], ["Br", "4e", 0.2481, 0.0279, 0.4038]], "relaxed_in": "r²SCAN", "starting_structure": "a calculated one from the Materials Project"}, "ground_state": {"method": "r²SCAN", "program": "dft", "energy_above_hull_meV_per_atom": 7, "magnetic_order": "ferromagnetic", "kind_of_order_is_decided_in_this_method": false}, "notes_on_the_results": {"notes": ["In 10²¹ V/m², Vzz comes out as −2.7 (asymmetry 0.60) at Ce1 and −5.6 (asymmetry 0.31) at Ce2. That isn't given as a value, since the f shell may be partly filled, and this calculation can't be relied on for which of its orbitals are filled.", "By Löwdin's projections, Br's p orbital along the axis of Vzz holds 1.81 electrons, and the two across it 1.79 each on average. These counts move charge from anions to cations, so they compare only between sites with like neighbours, and to about 0.03 electron. In our tests an imbalance of under 0.2 electron followed the gradient poorly.", "The remaining notes are on the crystal's structure and ground state.", "The crystal's relaxation began in space group Pnma with 36 atoms in the primitive cell, and didn't keep that symmetry.", "The magnetic order is undecided, since no other order was obtained on this structure."]}, "run_times": {"this_property": ["r²SCAN single point with electric field gradients, with its SCF unconverged, 2 runs (72 atoms, 32 k-points, spin-polarised): 48 to 68 min each on 16 vCPUs (AMD EPYC).", "r²SCAN single point with electric field gradients (72 atoms, 32 k-points, spin-polarised): 1.8 h on 32 vCPUs (Intel Xeon).", "r²SCAN single point, with its SCF unconverged (72 atoms, 32 k-points, spin-polarised): 49 min on 16 vCPUs (AMD EPYC).", "r²SCAN single point (72 atoms, 32 k-points, spin-polarised): 86 min on 32 vCPUs (AMD EPYC).", "Together these used 149 vCPU-hours."]}}